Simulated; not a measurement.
{"formula": "SrCo3(CO3)4", "space_group": "R3", "property": "Bader charges", "method": {"name": "r²SCAN+U (U = 2.3 eV on Co), with Bader's analysis of the density", "program": "our DFT code", "known_error": "In our tests on over 100 crystals, our DFT code's and VASP's mean charges of an element differed by 0.01 e in the median, and by about 0.3 e at most, in perchlorates, where our DFT code's match a calculation with all the electrons."}, "notes": ["A Bader charge is not an oxidation state: in a salt it's usually smaller, and in an alloy it also counts how the atoms share the space.", "Our own script averages the atoms' charges, and gives any maximum of the density on a bond between two like atoms of a non-metal or metalloid to those atoms.", "The remaining notes are on the crystal's structure and ground state.", "In our tests on oxides, the gap in r²SCAN with a U missed measured ones by 0.5 eV on average, and was about as often too wide as too narrow.", "r²SCAN+U can choose the wrong magnetic order, or give one to a crystal that really has none.", "With a U, an order of the d orbitals can distort a crystal far more than it really does."], "caution": "The crystal's structure or ground state is in some doubt; see the notes after the results.", "structure": {"cell": {"a": 9.615, "c": 7.966}, "sites": [["Sr", "3a", 0, 0, 0], ["Co", "9b", 0.0016, 0.5451, 0.0021], ["C", "3a", 0, 0, 0.5004], ["C", "9b", 0.0005, 0.4533, 0.502], ["O", "9b", 0.0017, 0.589, 0.5048], ["O", "9b", 0.0098, 0.21, 0.1881], ["O", "9b", 0.1329, 0.4552, 0.4801], ["O", "9b", 0.1359, 0.1321, 0.5001]], "relaxed_in": "r²SCAN+U (U = 2.3 eV on Co)", "starting_structure": "a calculated one from the Alexandria database"}, "values": {"mean_charges_e": {"Sr": 1.68, "Co": 1.51, "C": 2.38, "O": -1.31}, "mean_basin_volumes_Å3": {"Sr": 16.0, "Co": 9.4, "C": 3.0, "O": 13.0}}, "ground_state": {"method": "r²SCAN+U", "program": "our DFT code", "energy_above_hull_meV_per_atom": 34, "magnetic_order": "ferrimagnetic", "kind_of_order_is_decided_in_this_method": false}, "notes_on_the_results": {"notes": ["The remaining notes are on the crystal's structure and ground state.", "The crystal's structure is within 0.1 Å of space group R32.", "The crystal's relaxation began in space group R32 with 20 atoms in the primitive cell, and didn't keep that symmetry.", "The magnetic order is undecided, since the lowest states are too close to rank with confidence.", "The gap depends on the order: in r²SCAN+U and on the same k-points, another state, with opposed spins and no net moment, has a gap that is 0.12 eV wider."]}, "run_times": {"this_property": ["Our DFT code, r²SCAN+U single point with Bader charges (20 atoms, 6×6×6 k-mesh, spin-polarised): 2.0 min on 16 vCPUs (AMD EPYC)."]}}